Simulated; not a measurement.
{"formula": "InAl3P4", "space_group": "P-43m", "property": "a dopant's or impurity's charge states, levels and formation energy", "of": {"defect": "B on In's site"}, "series": ["Guests on In's site in InAl3P4 (P-43m)", "B on In's site in different crystals"], "results": {"r²SCAN": {"method": {"name": "r²SCAN supercell at one k-point, searched from several starting structures in PBEsol, corrected for its size, and set against HSE06's band edges, with the energies of the states that are stable or nearly so from a larger supercell of 96 atoms", "program": "VASP 6.6.1 for the supercells and the alignment of the band edges, and our DFT code for the host's permittivities, gap in HSE06 and competing phases, with our own scripts for the search, the relaxations and the size correction", "known_error": "As it's run here, against 16 measured levels of s and p elements on a site (12 in Si or Ge), this method was 0.09 eV off on average, or 7% of the gap (34% at worst), where guessing mid-gap is 31% off. That passed our mark. It gave no value for 2 more. The tests of the method as it's run here weren't blind: the calculation, and our rules for which values count, were refined after results on those cases had been seen, though nothing was fitted to them. Formation energies were checked only for 8 interstitial 3d metals in Si, and were 0.43 eV (16%) from measured ones on average, and mostly too low.", "formation_energies": "They are VASP's, all lowered by 0.02 eV, which is our DFT code's difference from it on single points at a charge of 0, each with its own elements. That is because VASP's PAW files here are lighter."}, "values": {"host_band_gap_in_HSE06_eV": 2.4, "stable_charges": [0], "transition_levels": [], "formation_energy_with_fermi_level_at_valence_band_top_eV": {"0": 1.5}, "formation_energy_with_fermi_level_in_mid_gap_eV": 1.5, "growth_for_these_energies": {"favours_the_defect": "most", "chemical_potentials_from_elements_at_0_K_eV": {"B": -0.26, "In": -0.05}, "in_equilibrium_with": ["the phases into which the crystal would decompose, in its place", "solid InP from the Materials Project", "solid BP from the Materials Project"]}}, "bader_charges": {"method": "Bader's partition of r²SCAN's density in our DFT code, on VASP's structures and spins, in units of e. They are usually much smaller than formal charges.", "by_the_cell's_charge": {"0": {"guest": 0.55, "atom_that_it_replaces": 0.95, "nearest_neighbours": [{"element": "P", "count": 4, "mean_charge": -1.73, "in_the_perfect_crystal": -1.89}]}}}, "second_code": {"method": "Our DFT code repeated the stable states in r²SCAN as single points on VASP's structures and spins, with its own PAW files and its own energies of the elements. It then searched each for a lower electronic state, with the spin free and the atoms held. The structures, the band edges, any change in a larger supercell and any hydrogen-like estimate are taken from the first calculation, so those aren't checked.", "formation_energy_from_the_elements_in_mid_gap": {"VASP_eV": 1.31, "dft_eV": 1.3, "difference_as_percent": -1.4}, "search_by_charge": {"0": "It found no state more than 0.05 eV lower."}}}, "HSE06": {"method": {"name": "HSE06 supercell at one k-point, with the atoms relaxed from where r²SCAN left them after a search in PBEsol, and corrected for its size, with r²SCAN's changes of energy in a larger supercell of 96 atoms", "program": "Our DFT code, after the semilocal runs in VASP 6.6.1, with our own scripts for the search, the relaxations and the size correction", "known_error": "As it's run here, against 18 measured levels of s and p elements on a site (13 in Si or Ge), this method was 0.08 eV off on average, or 9% of the gap (36% at worst), and mostly too high, where guessing mid-gap is 32% off. That passed our mark. The tests of the method as it's run here weren't blind: the calculation, and our rules for which values count, were refined after results on those cases had been seen, though nothing was fitted to them."}, "values": {"host_band_gap_eV": 2.4, "stable_charges": [0], "transition_levels": []}}, "DD-RSH-CAM": {"method": {"name": "DD-RSH-CAM supercell at one k-point, with the atoms relaxed from where r²SCAN left them after a search in PBEsol, and corrected for its size, with r²SCAN's changes of energy in a larger supercell of 96 atoms", "program": "Our DFT code, after the semilocal runs in VASP 6.6.1, with our own scripts for the search, the relaxations and the size correction", "known_error": "As it's run here, against 16 measured levels of s and p elements on a site (13 in Si or Ge), this method was 0.10 eV off on average, or 10% of the gap (42% at worst), and mostly too high, where guessing mid-gap is 31% off. That passed our mark. It gave no value for 2 more. The tests of the method as it's run here weren't blind: the calculation, and our rules for which values count, were refined after results on those cases had been seen, though nothing was fitted to them."}, "values": {"host_band_gap_eV": 2.55, "stable_charges": [0], "transition_levels": []}}}, "formation_energy_from_the_elements_in_mid_gap": {"about": "The guest comes from its element at 0 K, and any atom that it replaces returns to its own, so no compound limits their chemical potentials. The Fermi level is in the middle of HSE06's gap, and each method has its own lowest charge there. The elements have r²SCAN's structures and magnetic orders in each method, but for weak moments and moves worth under 0.05 eV, and any change that r²SCAN found in a larger supercell is added in each. Unless it's noted otherwise, the r²SCAN and rev-vdW-DF2 values are VASP's, shifted by our DFT code's difference from it on single points in r²SCAN. The HSE06 value comes from the same code and supercells as its levels, with no dispersion forces. The rev-vdW-DF2 value comes from single points in VASP on r²SCAN's structures and spins, at each charge within 0.5 eV of the lowest in r²SCAN. HSE06's and rev-vdW-DF2's formation energies haven't been checked against measurements.", "r²SCAN": {"program": "VASP, shifted towards our DFT code", "charge": 0, "energy_eV": 1.3}, "HSE06": {"program": "our DFT code", "charge": 0, "energy_eV": 1.24, "by_charge_with_fermi_level_at_valence_band_top_eV": {"0": 1.24}}, "rev-vdW-DF2": {"program": "VASP, shifted towards our DFT code", "charge": 0, "energy_eV": 0.76}, "agreement": {"on_the_sign": "they agree", "spread_eV": 0.54, "spread_as_percent_of_the_mean_size": 49}}, "explaining_quantities": {"about": "These are for the first supercell, and the charges that came out stable, except those whose energy is only an estimate. Each functional relaxes from the last one's structure, and stops once it's predicted to gain under 8 meV more (16 in r²SCAN, after its first step), so distances may be a few hundredths of an Å off its own minimum, or still the last one's. One k-point can split bonds that should be equal, by as much as 6% for a soft centre in a narrow gap, and so a splitting of that size doesn't show a real distortion. A guest's move off its site may be false too. Orbitals are Kohn–Sham ones at the supercell's one k-point, which misses the band edges, and count from that functional's own valence-band top with no correction for the cell's charge, so they aren't transition levels. The nearest atoms needn't all be bonded.", "host_band_edges_on_r²SCAN's_structure_with_the_mean_potentials_aligned": {"r²SCAN": {"valence_band_top_eV": 0.0, "conduction_band_bottom_eV": 2.06}, "HSE06": {"valence_band_top_eV": -0.28, "conduction_band_bottom_eV": 2.12}}, "host_static_permittivity_in_r²SCAN_principal_values": [10.2, 10.2, 10.2], "r²SCAN": {"moments_and_shares": "within VASP's atomic spheres", "nearest_atoms_of_the_replaced_atom_Å": {"P": [2.52, 2.52, 2.52, 2.52]}, "by_charge": {"0": {"nearest_atoms_Å": {"P": [2.07, 2.07, 2.07, 2.08]}, "guest_off_its_site_Å": 0.02, "largest_move_of_a_host_atom_Å": 0.46, "the_cell's_moment_μB": 0, "highest_filled_orbital": {"eV": -0.34, "percent_on_the_guest": 0}, "lowest_empty_orbital": {"eV": 2.39, "percent_on_the_guest": 9}}}}, "HSE06": {"moments_and_shares": "Hirshfeld's and Voronoi's, in our DFT code", "nearest_atoms_of_the_replaced_atom_Å": {"P": [2.52, 2.52, 2.52, 2.52]}, "by_charge": {"0": {"nearest_atoms_Å": {"P": [2.07, 2.07, 2.07, 2.08]}, "guest_off_its_site_Å": 0.02, "largest_move_of_a_host_atom_Å": 0.45, "the_cell's_moment_μB": 0, "highest_filled_orbital": {"eV": -0.37, "percent_on_the_guest": 0}, "lowest_empty_orbital": {"eV": 2.78, "percent_on_the_guest": 3}}}}, "DD-RSH-CAM": {"moments_and_shares": "Hirshfeld's and Voronoi's, in our DFT code", "nearest_atoms_of_the_replaced_atom_Å": {"P": [2.52, 2.52, 2.52, 2.52]}, "by_charge": {"0": {"no_atom_moved_in_this_functional": true, "nearest_atoms_Å": {"P": [2.07, 2.07, 2.07, 2.08]}, "guest_off_its_site_Å": 0.02, "largest_move_of_a_host_atom_Å": 0.46, "the_cell's_moment_μB": 0, "highest_filled_orbital": {"eV": -0.37, "percent_on_the_guest": 0}, "lowest_empty_orbital": {"eV": 2.95, "percent_on_the_guest": 3}}}}}, "structure": {"host": {"relaxed_in": "r²SCAN", "relaxed_by": "our DFT code", "cell": {"a": 5.579}, "sites": [["In", "1a", 0, 0, 0], ["Al", "3c", 0, 0.5, 0.5], ["P", "4e", 0.261, 0.261, 0.261]], "starting_structure": "an ordered model of a disordered alloy, made by putting other elements into a structure from the Materials Project or the Crystallography Open Database and relaxing it with the learned potential PET-OMat"}, "defect_in_r²SCAN": {"supercell_vectors_Å": [[-5.579, -5.579, 5.579], [-5.579, 5.579, 5.579], [-5.579, 0.0, -11.159]], "the_16_nearest_atoms_from_the_guest_by_charge_Å": {"0": [["P", -1.2, 1.2, -1.19], ["P", 1.2, 1.2, 1.19], ["P", -1.2, -1.19, 1.2], ["P", 1.21, -1.2, -1.2], ["Al", 0.01, -2.71, 2.7], ["Al", -0.03, 2.69, 2.71], ["Al", -0.01, -2.71, -2.7], ["Al", -2.71, 2.7, 0.04], ["Al", 0.03, 2.69, -2.71], ["Al", -2.71, -0.02, -2.7], ["Al", 2.71, -0.02, 2.7], ["Al", 2.71, 2.7, -0.04], ["Al", -2.7, -2.71, -0.02], ["Al", 2.71, -2.71, 0.02], ["Al", -2.71, 0.03, 2.73], ["Al", 2.71, 0.02, -2.73]]}}}, "notes": {"on all the methods": ["Charges from +2 to −2 were calculated, in a supercell of 48 atoms whose images lie 9.7 Å apart. There, at one mean-value k-point, away from Γ, VASP relaxed 20 defect structures with PBEsol, and then, with r²SCAN, the best at each charge that the defect held. A relaxation stops, often at its first step in the second functional, once it is predicted to gain under 4 meV more in the first or 8 meV in the second (16 after its first step), and that gain is counted. One that runs out of steps may have up to 50 meV left. The size correction (after Kumagai and Oba) uses a static permittivity of 10.2. Of the structures in PBEsol, 4 began from random distortions, at a charge of 0. Where PBEsol left other forms near the best there, the lowest few were relaxed in r²SCAN too. That stage found no clearly lower state that is counted.", "At a charge of 0, it has 4 P at 2.08 Å, where In had 4 P at 2.52 Å.", "An electron that might trap itself beside it wasn't sought.", "Only the nearest neighbours are listed, so longer bonds may be left out.", "Every value leaves out spin–orbit coupling, which in r²SCAN narrows the host's gap by 0.04 eV (2%).", "The host was relaxed with its symmetry kept. On a coarser k-mesh that both codes took, VASP's gap with the supercell's PAW files differs from our DFT code's in HSE06 by +0.001 eV (+0.1%), and in DD-RSH-CAM by +0.004 eV (+0.1%).", "DD-RSH-CAM's share of exact exchange comes from the electronic permittivity in r²SCAN, and wasn't made self-consistent. Fitted to the screening in the random-phase approximation on r²SCAN's bands, its inverse range is 1.23 Å⁻¹.", "The search can still miss a lower structure. In 91 settled defects of a random sample, twelve further random starting structures at each charge that they held lowered the least energy at some Fermi level by over 0.1 eV in 11, in r²SCAN's first supercell. The median of those falls was 0.4 eV (17% of the gap), and the largest 1.9 eV. Counting unstable charges too, 27 of 424 states fell by over 0.1 eV. This record's values include no such further random structures.", "To scale any error here, 0.1 eV is 4.2% of this crystal's gap in HSE06. The tests and other runs of ours that the methods' notes cite mostly used earlier builds of the programs."], "on r²SCAN": ["Aligned by the mean electrostatic potential, HSE06's valence-band top lies 0.28 eV below r²SCAN's, and its conduction-band bottom 0.06 eV above r²SCAN's, whose gap is 2.06 eV with the supercell's settings. Unless it is said below, a deep level stays put while those edges move, so its depth changes by that edge's shift.", "With r²SCAN, VASP also relaxed the states that are stable or nearly so in a larger supercell, of 96 atoms whose images lie 13.7 Å apart, and corrected them likewise. That changed their energies by +0.05 eV at 0. The results include those changes, while the structures are the first cell's. Any other charge takes the change of the nearest one that was repeated. Counting from the valence-band top, the first cell alone gave no level in the gap.", "The defect is neutral at every Fermi level, with no level in the gap. No positive state was found to be stable in the gap (though the crossing (+2/0) lies only 0.33 eV inside the valence band).", "At a charge of +2 it or the atoms near it can rearrange, but the best such structure that was found misses being stable by 0.66 eV where it comes nearest: it has 4 P at 2.01 to 2.04 Å, where In had 4 P at 2.52 Å, and 2 P atoms have moved 0.9 to 1.0 Å towards the defect's site, and two P have formed a bond of 2.23 Å.", "These energies put the crystal 12 meV per atom above its competing phases of other formulas, which is within the functional's error, so it is taken as level with them, which narrows the chemical potentials' range or fixes them.", "HSE06 often makes so wide a gap too narrow, by a few tenths of an eV or, in the widest, by over 2 eV, so levels may lie further from one edge or both than is given, and one just inside the true gap may be missed. The edges' error also passes into the formation energies of charged states, and of those with a shallow or localised carrier.", "The chemical potentials rest on energies at 0 K in r²SCAN, by our DFT code, of the elements, the host and any competing phases, each relaxed within its symmetry and searched for lower magnetic states in small cells. Those phases were picked from lists of known and predicted crystals by earlier calculations and learned potentials' estimates, so one may have been missed. Unmeasured cells that seem to be only the host with a little of the guest weren't counted.", "The formation energy depends only on the difference between the two chemical potentials, and other pairs may give the same."], "on HSE06": ["Our DFT code then relaxed the perfect cell and two of the defect's structures in HSE06, on the same lattice. The perfect cell's atoms moved by up to 0.01 Å, which gained 0.00 eV, and the defect's structures were given the same moves beforehand. The valence-band top and the gap of 2.40 eV are HSE06's by our DFT code for the crystal's own cell, whose atoms were relaxed likewise, but on a k-mesh and with its symmetry kept. That hardly changed the gap.", "At each structure's end our DFT code searched for a lower electronic state, with the net spin free. The atoms were held in that search, so it can miss a state that is lower only once they have moved. For the states that count it found none more than 0.03 eV lower.", "With r²SCAN, VASP also relaxed the states that are stable or nearly so in a larger supercell, of 96 atoms whose images lie 13.7 Å apart, and corrected them likewise. That changed their energies by +0.05 eV at 0. HSE06 wasn't run in that cell, and its energies at those charges are given the same changes. Any other charge takes the change of the nearest one that was repeated.", "The defect is neutral at every Fermi level, with no level found in the gap. No positive state was found to be stable in the gap (though the crossing (+2/0) lies only 0.33 eV inside the valence band). No negative state was found to be stable in the gap.", "Counting from the valence-band top, the study from r²SCAN's energies, in the same gap, has no level in the gap.", "At a charge of +2 it can rearrange, but the best such structure that was found misses being stable by 0.66 eV where it comes nearest: it has 4 P at 2.01 to 2.03 Å, where In had 4 P at 2.52 Å, and 2 P atoms have moved 0.9 to 1.0 Å towards the defect's site, and two P have formed a bond of 2.23 Å.", "The defect's own relaxation in HSE06 gained 0.01 eV at +2 and 0.01 eV at 0.", "HSE06 often makes so wide a gap too narrow, by a few tenths of an eV or, in the widest, by over 2 eV, so levels may lie further from one edge or both than is given, and one just inside the true gap may be missed."], "on DD-RSH-CAM": ["Our DFT code then relaxed the perfect cell and two of the defect's structures in DD-RSH-CAM, on the same lattice. The perfect cell's atoms hardly moved. The valence-band top and the gap of 2.55 eV are DD-RSH-CAM's by our DFT code for the crystal's own cell, whose atoms were relaxed likewise, but on a k-mesh and with its symmetry kept. That hardly changed the gap. DD-RSH-CAM's share of exact exchange falls from 100% at short range to 13% at long range, which is the inverse of the crystal's electronic permittivity, and is half way between at 0.4 Å.", "At each structure's end our DFT code searched for a lower electronic state, with the net spin free. The atoms were held in that search, so it can miss a state that is lower only once they have moved. For the states that count it found none more than 0.03 eV lower.", "With r²SCAN, VASP also relaxed the states that are stable or nearly so in a larger supercell, of 96 atoms whose images lie 13.7 Å apart, and corrected them likewise. That changed their energies by +0.05 eV at 0. DD-RSH-CAM wasn't run in that cell, and its energies at those charges are given the same changes. Any other charge takes the change of the nearest one that was repeated.", "The defect is neutral at every Fermi level, with no level found in the gap. No positive state was found to be stable in the gap (though the crossing (+2/0) lies only 0.24 eV inside the valence band). No negative state was found to be stable in the gap.", "Counting from the valence-band top, the study from r²SCAN's energies, in HSE06's gap of 2.4 eV, has no level in the gap.", "At a charge of +2 it can rearrange, but the best such structure that was found misses being stable by 0.48 eV where it comes nearest: it has 4 P at 2.01 to 2.04 Å, where In had 4 P at 2.52 Å, and 2 P atoms have moved 0.9 to 1.0 Å towards the defect's site, and two P have formed a bond of 2.23 Å.", "The defect's own relaxation in DD-RSH-CAM gained 0.01 eV at +2 and 0.00 eV at 0."]}, "run_times": ["HSE06 single point, with a search for lower states, in our DFT code (48 atoms): 54 s on 8 vCPUs (AMD EPYC).", "HSE06 relaxation, with a search for lower states, in our DFT code, 3 runs (48 atoms): 34 to 81 s each on 8 vCPUs (AMD EPYC, Intel Xeon).", "HSE06 band edges of the host in our DFT code, 2 runs (8 atoms): 5 to 9 s each on 16 vCPUs (AMD EPYC).", "HSE06 relaxation of the host's own cell in our DFT code (8 atoms): 13 s on 8 vCPUs (AMD EPYC).", "DD-RSH-CAM single point, with a search for lower states, in our DFT code (48 atoms): 67 s on 8 vCPUs (AMD EPYC).", "DD-RSH-CAM relaxation, with a search for lower states, in our DFT code, 3 runs (48 atoms): 33 to 315 s each on 8 vCPUs (AMD EPYC, Intel Xeon).", "DD-RSH-CAM band edges of the host in our DFT code, 2 runs (8 atoms): 6 to 10 s each on 16 vCPUs (AMD EPYC).", "DD-RSH-CAM relaxation of the host's own cell in our DFT code (8 atoms): 36 s on 8 vCPUs (Intel Xeon).", "HSE06 single point of a reference in our DFT code, 2 runs (1 to 12 atoms): 15 to 18 s each on 8 vCPUs (AMD EPYC).", "r²SCAN single point, with a search for lower states, in our DFT code, 2 runs (48 atoms): 21 to 22 s each on 8 vCPUs (AMD EPYC).", "r²SCAN single point of a reference in our DFT code, 2 runs (1 to 12 atoms): 4 to 5 s each on 8 vCPUs (AMD EPYC)."]}